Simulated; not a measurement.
{"formula": "VCoIr", "space_group": "P6_3/mmc", "property": "Bader charges", "method": {"name": "r²SCAN, with Bader's analysis of the density", "program": "our DFT code", "known_error": "In our tests on over 100 crystals, our DFT code's and VASP's mean charges of an element differed by 0.01 e in the median, and by about 0.3 e at most, in perchlorates, where our DFT code's match a calculation with all the electrons."}, "notes": ["A Bader charge is not an oxidation state: in a salt it's usually smaller, and in an alloy it also counts how the atoms share the space.", "Our own script averages the atoms' charges, and gives any maximum of the density on a bond between two like atoms of a non-metal or metalloid to those atoms.", "Electrons between the atoms, as in an electride, count as an atom's unless the density has a maximum there.", "The values leave out spin–orbit coupling.", "The remaining notes are on the crystal's structure and ground state.", "r²SCAN puts the magnetic metals Cr, Fe and Co too low in energy beside many of their compounds, so one that has been made can seem unstable, most of all where that element is among its competing phases.", "r²SCAN can give a metal moments that are too large, or that the real one lacks, and can choose the wrong order."], "values": {"mean_charges_e": {"V": 1.24, "Co": -0.16, "Ir": -1.08}, "mean_basin_volumes_Å3": {"V": 8.8, "Co": 11.1, "Ir": 17.7}}, "structure": {"cell": {"a": 4.064, "c": 5.248}, "sites": [["V", "2c", "1/3", "2/3", 0.25], ["Co", "2d", "1/3", "2/3", 0.75], ["Ir", "2a", 0, 0, 0]], "relaxed_in": "r²SCAN", "starting_structure": "a calculated one from the Alexandria database"}, "ground_state": {"method": "r²SCAN", "program": "our DFT code", "energy_above_hull_meV_per_atom": 47, "magnetic_order": "antiferromagnetic"}, "run_times": {"this_property": ["Our DFT code, r²SCAN single point with Bader charges (6 atoms, 1,440 k-points, spin-polarised): 94 s on 4 vCPUs (AMD EPYC)."]}}